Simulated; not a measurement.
{"formula": "YbBO3", "space_group": "R-3c", "property": "altermagnetism and spin splitting", "method": {"name": "r²SCAN", "program": "dft", "known_error": "Its classing of a given order agreed with a second analysis for all 137 antiferromagnets in our tests, so it is as sure as the calculated order and structure."}, "notes": ["These values belong to the calculated collinear order, which may well not be the real one, and another order would have others.", "The values leave out spin–orbit coupling.", "The remaining notes are on the crystal's structure and ground state.", "The measured crystal that matches it was made under high pressure, and may be only metastable at normal pressure.", "A real form can lie above another if it is made at high pressure or temperature. DFT can also misrank two forms, as r²SCAN puts rutile above anatase, and hcp Co above bcc.", "r²SCAN binds trivalent Yb too weakly, by about 0.6 eV for each Yb atom beyond its usual error, and divalent YbCl₂ by 0.4, in our tests against measurement. It also puts Yb's filled 4f levels too high, which narrows the gap of a compound of divalent Yb or closes it.", "Beside the open 4f shell of trivalent Ce, Eu or Yb, the gap in r²SCAN usually opens at the 4f levels, and was 4 to 8 times too narrow in our tests on five oxides.", "r²SCAN can choose the wrong magnetic order, or give one to a crystal that really has none."], "caution": "Some of these results are doubtful; see the notes after them.", "structure": {"cell": {"a": 4.923, "c": 16.308}, "sites": [["Yb", "6b", 0, 0, 0], ["B", "6a", 0, 0, 0.25], ["O", "18e", 0.2798, 0, 0.25]], "relaxed_in": "r²SCAN", "starting_structure": "a calculated one from the Materials Project"}, "values": {"is_altermagnet": false, "largest_spin_moment_within_a_sphere_μB": 0.93, "best_other_order_less_best_altermagnet_meV_per_magnetic_atom": -0.4}, "ground_state": {"method": "r²SCAN", "program": "dft", "energy_above_hull_meV_per_atom": 35, "magnetic_order": "antiferromagnetic", "kind_of_order_is_decided_in_this_method": false}, "notes_on_the_results": {"notes": ["In the calculated order, spins are opposed in 1/3 of the Yb–Yb pairs at 3.93 Å and in 2/3 at 4.92 Å. The real crystal's pattern can be another.", "It isn't an altermagnet, since a translation takes one spin's atoms to the other's, which makes the two spins' bands the same at every k-point. Of the orders that were searched, the best altermagnet lies within 1 meV per Yb of it, which is too close to rank.", "The remaining notes are on the crystal's structure and ground state.", "The crystal lies 35 meV per atom above another structure of this formula, one built by analogy with a form of ErBO₃, in space group C2/c.", "The magnetic order is undecided, since the lowest states are too close to rank with confidence.", "The gap depends on the order: in r²SCAN and on the same k-points, another state, with a net moment of 1.0 μB per formula unit, has a gap that is 0.16 eV narrower.", "In its magnetic order, a distortion strains the crystal by up to 1.0% and shifts atoms by up to 0.02 Å, which is averaged out in the structure that is given."]}}